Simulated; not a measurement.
{"formula": "C15H13HgNOS2", "space_group": "Cc", "property": "Bader charges", "method": {"name": "r²SCAN+rVV10, with Bader's analysis of the density", "program": "our DFT code", "known_error": "In our tests on over 100 crystals, our DFT code's and VASP's mean charges of an element differed by 0.01 e in the median, and by about 0.3 e at most, in perchlorates, where our DFT code's match a calculation with all the electrons."}, "notes": ["Sites are numbered by element in the order of the structure's list, and are given only where an element's atoms differ by 0.05 e or more.", "A Bader charge is not an oxidation state: in a salt it's usually smaller, and in an alloy it also counts how the atoms share the space.", "Our own script averages the atoms' charges, and gives any maximum of the density on a bond between two like atoms of a non-metal or metalloid to those atoms.", "The values leave out spin–orbit coupling."], "caution": "The crystal's structure or ground state is in some doubt; see the notes after the results.", "structure": {"cell": {"a": 8.191, "b": 21.312, "c": 8.42, "beta": 102.54}, "sites": [["N", "4a", 0.0004, 0.0234, 0.0042], ["H", "4a", 0.0029, 0.2874, 0.1946], ["H", "4a", 0.0337, 0.2915, 0.6267], ["H", "4a", 0.0592, 0.36, 0.7534], ["H", "4a", 0.1105, 0.0926, 0.1635], ["H", "4a", 0.1664, 0.445, 0.6874], ["H", "4a", 0.1928, 0.3463, 0.6137], ["H", "4a", 0.2473, 0.3466, 0.2437], ["H", "4a", 0.2902, 0.2423, 0.2417], ["H", "4a", 0.2943, 0.2599, 0.8301], ["H", "4a", 0.3669, 0.1524, 0.4275], ["H", "4a", 0.3817, 0.4605, 0.8343], ["H", "4a", 0.3664, 0.3514, 0.01], ["H", "4a", 0.4592, 0.3198, 0.4998], ["Hg", "4a", 0.2035, 0.07, 0.6418], ["C", "4a", 0.0218, 0.0834, 0.0501], ["C", "4a", 0.0372, 0.2475, 0.2749], ["C", "4a", 0.0669, 0.3412, 0.6347], ["C", "4a", 0.106, 0.4782, 0.597], ["C", "4a", 0.1237, 0.1447, 0.4847], ["C", "4a", 0.161, 0.4581, 0.1202], ["C", "4a", 0.1979, 0.2225, 0.3025], ["C", "4a", 0.2414, 0.1717, 0.4074], ["C", "4a", 0.2947, 0.4447, 0.269], ["C", "4a", 0.3213, 0.3823, 0.3175], ["C", "4a", 0.3909, 0.4901, 0.3666], ["C", "4a", 0.4196, 0.2793, 0.8511], ["C", "4a", 0.4365, 0.3678, 0.4587], ["C", "4a", 0.4744, 0.0435, 0.9805], ["C", "4a", 0.4617, 0.3307, 0.9547], ["O", "4a", 0.1026, 0.4134, 0.031], ["S", "4a", 0.3455, 0.0042, 0.3402], ["S", "4a", 0.4163, 0.1221, 0.9742]], "relaxed_in": "r²SCAN+rVV10", "starting_structure": "a measured one from the Crystallography Open Database"}, "values": {"mean_charges_e": {"N": -1.31, "H": 0.07, "Hg": 0.58, "C": 0.07, "O": -1.21, "S": 0.04}, "charges_of_unlike_sites_e": {"H1": 0.06, "H2": 0.06, "H3": 0.09, "H4": 0.08, "H5": 0.05, "H6": 0.07, "H7": 0.09, "H8": 0.03, "H9": 0.04, "H10": 0.08, "H11": 0.07, "H12": 0.06, "H13": 0.07, "C1": 0.54, "C2": -0.05, "C3": -0.17, "C4": 0.02, "C5": -0.19, "C6": 0.97, "C7": -0.06, "C8": -0.05, "C9": -0.03, "C10": -0.04, "C11": 0.56, "C12": -0.06, "C13": -0.03, "C14": -0.37, "C15": -0.06, "S1": -0.08, "S2": 0.16}, "mean_basin_volumes_Å3": {"N": 13.7, "H": 6.4, "Hg": 25.9, "C": 10.6, "O": 17.7, "S": 24.4}}, "ground_state": {"method": "r²SCAN+rVV10", "program": "our DFT code", "energy_above_hull_meV_per_atom": 236, "magnetic_order": "none"}, "notes_on_the_results": {"notes": ["The basins leave out 3% of the cell, where the density is under 0.001 electrons per bohr³.", "The remaining notes are on the crystal's structure and ground state.", "Its volume ends 7% smaller than in the measured structure from which it began. The calculation leaves out thermal and zero-point expansion.", "In our tests on crystals of molecules, so narrow a gap in r²SCAN+rVV10 was typically 25 to 40% narrower than HSE06's, which may itself be too narrow."]}, "run_times": {"this_property": ["Our DFT code, r²SCAN+rVV10 single point with Bader charges (66 atoms, 60 k-points): 87 s on 16 vCPUs (Intel Xeon)."]}}